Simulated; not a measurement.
{"step": "acac* + H2O* → Hacac* + OH*", "abbreviations": {"Hacac": "acetylacetone (enol), C5H8O2", "acac": "acetylacetonate, C5H7O2"}, "face": "Ir(100)", "about": "Part of a network of reactions for the thermal atomic layer deposition of Ir on itself. The slab was cut from the crystal at rev-vdW-DF2's lattice (a = 3.859 Å), and is 7.7 Å thick, with its lowest 60% of atoms held. In rev-vdW-DF2 its surface energy is 22% above that of the lowest face that was tried, (111). In rev-vdW-DF2's tests of this slab with Cl, CO and an adatom, a finer k-mesh than the energies' moved an energy of adsorption by up to 0.009 eV (0.5%), a wider cell (where the site was the same) by 0.02 eV (0.9%), and more held layers by 0.06 eV (3.3%), where the percentages are of those energies' mean size. This face is as it was cut. A real clean Ir(100) takes on a denser, nearly hexagonal top layer, which many adsorbates undo, and which wasn't calculated.", "method": "Plane-wave PAW DFT in our DFT code. rev-vdW-DF2 made the structures and vibrations, from starts that learned potentials proposed, and r²SCAN+rVV10, optB88-vdW and RPBE are single points on those structures. optB88-vdW is close kin to rev-vdW-DF2, so their agreement shows little, and RPBE has no dispersion, so it binds large fragments too weakly. A star marks what is adsorbed. Each fragment is alone in its cell on a clean face, where a film that grows is crowded and rough. Energies are electronic, with no zero-point energy unless they say so. The slab is Ir80, with its lowest 48 atoms held, in a cell of 1.19 nm² by 25 Å, with a dipole correction. Its k-mesh is 2×2 shifted for structures and 3×3 shifted for energies, which are extrapolated from a Gaussian smearing of 0.2 eV. Each energy had a search for lower electronic states. rev-vdW-DF2's also tested for a magnet, and the other methods have spin only where it found one. Wavenumbers are with the slab held still, so by the reduced mass the stretch of a bond to one of its atoms is too low, by up to about half where that atom is much the lighter. Reactants and products are each at their lowest found, and apart, from runs that aren't among those timed here. Atoms count as bonded within 1.22 times the sum of their covalent radii plus 0.1 Å, and hollows of different stacking aren't told apart.", "search": "The learned potential PET-MAD began 18 scans and 40 guesses with the bonds half made, and refined the lowest, which it also tried at 24 other places. Another learned potential climbed from 32 copies of the lowest tops. DFT tried 3 of the lowest paths, and a lower one may exist. Moves between sites and conformers are taken to be faster than the step. One calculator jumped between all these structures, which is the likely cause of any warning on its trajectory's energy.", "known_errors": ["Against 15 barriers of small molecules on Ru, Rh, Ir and NiAl, derived from measurements (three are those of functionals that match molecular beams, one of them RPBE), the mean absolute error was 0.41 eV (46% of the mean size) in rev-vdW-DF2, 0.50 (55%) in r²SCAN+rVV10, 0.35 (39%) in optB88-vdW and 0.16 (18%) in RPBE. On average rev-vdW-DF2 put the 7 from the gas 0.56 eV (77%) too low, the 5 splittings on the surface 0.29 eV (31%) too low and the 3 recombinations 0.28 eV (22%) too high. In rev-vdW-DF2, 29 differences between them of over 0.2 eV (0.87 on average) were 58% off, and 86% had the right sign. So rev-vdW-DF2 missed our pass mark (0.2 eV and 25%, with differences under 50% off and 85% right in sign). RPBE met it. Trends between faces are barely tested. No measured case had a halogen, a precursor or a large ligand, or was on Mo or a silicide.", "A random 162 steps were searched again on PET-MAD alone, about three times as hard and from another seed. In rev-vdW-DF2 its top was over 0.1 eV lower (about 14% of a typical barrier) in 24, and that much higher in 11. Only 10 of the lower ones were converged saddles that lead to the products, and those were at most 0.5 eV lower.", "As a test of the program alone, VASP made r²SCAN+rVV10 single points on the same structures for 1099 steps of smaller fragments without spin. Its barriers differed from our DFT code's by a mean 0.004 eV (0.6% of their mean size), and by at most 0.03."], "outcome": "The top is a saddle that was converged on DFT's forces, with a negative curvature along its mode. DFT relaxations from its two sides gave the structures before and after it. Those could stop at 0.05 eV/Å, so either may be a shelf and no true minimum.", "top_above_the_reactants_eV": {"rev-vdW-DF2": 0.58, "r²SCAN+rVV10": 0.64, "optB88-vdW": 0.59, "RPBE": 0.93, "range": "0.35 eV, 51% of their mean size (0.06 eV without RPBE)"}, "reaction_energy_eV": {"rev-vdW-DF2": -0.32, "r²SCAN+rVV10": -0.39, "optB88-vdW": -0.31, "RPBE": -0.11, "range": "0.28 eV, 99% of their mean size (0.08 eV without RPBE)", "signs": "agree"}, "rates": {"about": "By transition-state theory, at kT/h over the highest in free energy of the top and the two sides, with no tunnelling, diffusion or count of equivalent paths. Where two fragments meet, a constant is per site, and is to be multiplied by both coverages. The adsorbate's atoms vibrate harmonically on a rigid slab, with imaginary modes and those under 50 cm⁻¹ raised to that, which understates the entropy of what is loosely bound.", "°C": [200, 300, 400], "forward": {"rev-vdW-DF2_zero_point_change_to_the_top_eV": -0.11, "rev-vdW-DF2_prefactor_over_the_top_at_300_°C_per_s": "8.6e+10", "log10_rate_constant_per_s": {"rev-vdW-DF2": [6.0, 6.8, 7.4], "r²SCAN+rVV10": [5.4, 6.3, 7.0], "optB88-vdW": [5.9, 6.8, 7.4], "RPBE": [2.3, 3.7, 4.8], "range": [3.7, 3.1, 2.6], "range_without_RPBE": [0.6, 0.5, 0.4]}}, "backward": {"rev-vdW-DF2_zero_point_change_to_the_top_eV": -0.14, "rev-vdW-DF2_prefactor_over_the_top_at_300_°C_per_s": "6.9e+12", "log10_rate_constant_per_s": {"rev-vdW-DF2": [4.6, 6.1, 7.2], "r²SCAN+rVV10": [3.3, 5.1, 6.3], "optB88-vdW": [4.7, 6.2, 7.2], "RPBE": [3.2, 4.9, 6.2], "range": [1.5, 1.3, 1.0], "range_without_RPBE": [1.4, 1.1, 0.9]}}}, "in_rev-vdW-DF2": {"apart": {"acac*": "C to 1 Ir (×2); O to 1 Ir (×2); C to 2 Ir", "H2O*": "O to 1 Ir", "Hacac*": "C to 1 Ir (×2); O to 1 Ir (×2); C to 2 Ir", "OH*": "O to 2 Ir"}, "along_the_path": {"before": {"eV_against_the_top_on_the_structures_mesh": -0.29, "parting_O15–H16_Å": 1.01, "forming_O6–H16_Å": 1.74, "bonded": "C to 1 Ir (×3); O to 1 Ir (×2); O to 2 Ir"}, "top": {"eV_against_the_top_on_the_structures_mesh": 0.0, "parting_O15–H16_Å": 1.16, "forming_O6–H16_Å": 1.32, "bonded": "C to 1 Ir (×3); O to 1 Ir (×2); O to 2 Ir"}, "after": {"eV_against_the_top_on_the_structures_mesh": -0.33, "parting_O15–H16_Å": 2.06, "forming_O6–H16_Å": 0.99, "bonded": "C to 1 Ir (×3); O to 1 Ir; O to 2 Ir (×2)"}}, "at_the_top": {"bonds_to_the_slab_Å": {"C5–Ir(s)": [2.2], "O6–Ir(s)": [2.16], "C7–Ir(s)": [2.1], "C9–Ir(s)": [2.12], "O14–Ir(s)": [2.15, 2.31], "O15–Ir(s)": [2.23]}, "own_bonds_Å": {"C1–C5": 1.52, "C5–O6": 1.42, "C5–C7": 1.54, "C7–C9": 1.52, "C9–C10": 1.52, "C9–O14": 1.47, "O15–H16": 1.16}, "bader_charge_e": -0.97, "bader_charges_e": {"C1": 0.03, "C5": 0.39, "O6": -0.99, "C7": -0.11, "C9": 0.32, "C10": 0.03, "O14": -0.89, "O15": -1.1}, "work_function_eV": {"clean": 5.81, "with_it": 4.72}, "d_band_centre_of_the_bonded_atoms_when_clean_eV": -2.02, "largest_move_of_a_slab_atom_Å": 0.1, "wavenumbers_cm-1": "661i 113 130 145 158 189 220 224 248 269 303 319 346 366 374 473 510 533 553 554 613 640 709 764 792 871 902 938 999 1007 1039 1064 1124 1132 1247 1338 1341 1353 1417 1418 1420 1429 1538 2905 2912 2928 2993 2997 3027 3027 3638", "structure_Å": "C1 0.00 0.00 3.07; H2 -1.09 0.14 3.00; H3 0.47 0.99 2.98; H4 0.25 -0.43 4.06; C5 0.52 -0.92 1.98; O6 -0.14 -2.18 2.03; C7 2.06 -0.91 1.90; H8 2.47 -0.12 2.56; C9 2.96 -2.13 1.85; C10 2.86 -3.10 3.01; H11 1.82 -3.45 3.11; H12 3.52 -3.97 2.86; H13 3.15 -2.59 3.94; O14 4.37 -1.77 1.66; O15 -2.57 -1.79 1.84; H16 -1.44 -1.96 2.08; H17 -3.18 -1.89 2.59; Ir(s) -0.25 -0.24 0.03; Ir(s) -0.26 -3.03 0.06; Ir(s) 2.38 -0.23 -0.06; Ir(s) 2.43 -2.99 -0.01; Ir(s) 5.11 -3.03 0.07; Ir(s) 5.09 -0.25 0.08; Ir(s) -3.05 -3.06 0.07"}}, "run_times": ["a search for a fragment's poses with the learned potential PET-MAD (94 atoms): 1,324 s on 16 vCPUs (Intel Xeon).", "a search for a step's saddles with the learned potential PET-MAD (97 atoms): 1,818 s on 16 vCPUs (AMD EPYC).", "rev-vdW-DF2 search for a saddle and its ends in our DFT code, with the learned potential PET-MAD choosing the steps, 2 runs (97 atoms): 827 to 901 s each on 16 vCPUs (AMD EPYC).", "rev-vdW-DF2 relaxation of a slab in our DFT code (80 atoms): 58 s on 16 vCPUs (Intel Xeon).", "rev-vdW-DF2 single point on a slab in our DFT code, with a search for lower electronic states, 3 runs (80 to 97 atoms): 29 to 1,495 s each on 16 vCPUs (AMD EPYC, Intel Xeon).", "r²SCAN+rVV10 single point on a slab in our DFT code, with a search for lower electronic states, 2 runs (80 to 97 atoms): 193 to 287 s each on 16 vCPUs (AMD EPYC, Intel Xeon).", "optB88-vdW single point on a slab in our DFT code, with a search for lower electronic states, 2 runs (80 to 97 atoms): 49 to 153 s each on 16 vCPUs (AMD EPYC, Intel Xeon).", "RPBE single point on a slab in our DFT code, with a search for lower electronic states, 2 runs (80 to 97 atoms): 56 to 92 s each on 16 vCPUs (AMD EPYC, Intel Xeon).", "searches for saddles and their ends with a learned potential, and not DFT (97 atoms): 18 s on one shared H100.", "rev-vdW-DF2 force constants of an adsorbate by finite differences in our DFT code, 3 runs (97 atoms): 731 to 999 s each on 16 vCPUs (AMD EPYC, Intel Xeon)."]}